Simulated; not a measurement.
{"material": "amorphous HfO₂", "defect": "Ce in place of Hf", "method": "These results are calculated by density functional theory, in the hybrid HSE06 unless a key names another functional. The film is modelled by 6 periodic cells, with no surface, which were chosen from 12 for a low energy and a wide gap. First the learned potential PET-MAD-S 1.6 quenched them from the melt at about 70 K/ps, with springs to keep hot anions from pairing. r²SCAN then aged each by keeping whichever of over 100 local disturbances lowered it, and r²SCAN+rVV10 relaxed it to zero stress. Plain r²SCAN then relaxed its atoms once more. Each site is a random Hf atom of a cell. The film only relaxes about the defect, and isn't melted or annealed with it, so an impurity that was there during growth may be bonded otherwise. Our plane-wave PAW DFT code relaxed each charge at fixed volume and spin, first in r²SCAN (500 eV) from distorted starts and from the neighbouring charges' structures, and then in HSE06 (450 eV) from the best of those, at Γ. Spin–orbit coupling and zero-point motion are left out. Charged cells have Kumagai and Oba's correction, and vertical levels that of Gake et al., both in our own code, with the film's dielectric constants from perturbation theory in r²SCAN, at Γ in one to three of its cells.", "known_error": "In our tests, mostly on vacancies, H and main-group guests in oxides and nitrides, a site's thermodynamic level in HSE06 moved by 0.05 eV in VASP at the same structures (root mean square), by 0.2 in a cell four times as large, and by 0.2 with 60% more starts, which moved a mean of six sites by 0.1. Most hardly moved, and a few by 1 eV or more. Those starts moved HSE06's vertical levels by 0.4 eV, and formation energies in both HSE06 and r²SCAN by 0.2, apart from two sites in Si₃N₄. Where we compared them, HSE06's gaps of such cells lay from about 1.5 eV under measured ones (SiO₂ and AlN) to about 1 over (Nb₂O₅), so whether a level near an edge is in a real film's gap isn't settled.", "check_against_measurements": "In HSE06, eleven vertical levels in amorphous oxides were 0.9 eV from measured absorption, photoemission and detrapping energies (root mean square), which misses our bar of 0.6, though an absorption also has the attraction that these leave out. The error in a change was 1.2 eV, against 2.1 for predicting none. HSE06's thermodynamic levels in two silicate glasses failed against redox potentials in melts: under 80% of pairs were in order, and changes were worse than predicting none. A melt compensates each charge and these cells don't, and the errors follow the defect's charge, by about 1 eV for each unit.", "definitions": "A level is the Fermi level at which two relaxed charges are equal in energy, whatever barrier lies between them. A vertical level keeps the atoms of its first charge, and has no attraction between electron and hole. Each method's edges are its own highest filled and lowest empty levels of the same cell with nothing added. They can be tail states, and they and the film's own traps can lie on the miscoordinated atoms that a fast quench leaves. U is the level at which a charge gains an electron less that at which it loses one. It is given only at sites where every carrier is on or beside the defect, and the spin on the Ce changes in both steps with no bond between anions made or broken, so its mean needn't be the difference of the mean levels. A carrier counts as spread if under about half of it lies in a sphere of 15 atoms' volume. So small a cell can't hold a shallow, hydrogen-like state. A state with no unpaired electron is spin-restricted. Each method has its own state of each charge, which is the lowest that it found, except that one with a spread carrier has to be 0.7 eV lower to count, and one with a carrier trapped elsewhere 0.5 eV. Charges that weren't tried can be lower, as the film itself can trap further carriers. A bond is any contact within 0.45 Å of the covalent radii's sum that no third atom bridges at over 80°. Formation energies have the Fermi level at the method's own valence edge, and exchange atoms with fcc Ce and hcp Hf. They leave out what the glass itself gained, where undoing the defect shows a gain. If the Ce held all the change, its formal valence would be the charge plus 4. An atom's spin or share is that in its Voronoi cell.", "charges_tried": ["+1", "0", "−1"], "site": "3 of 6", "place_angstrom": [9.12, 10.87, 1.59], "bonds_of_the_Hf_that_was_there_in_r2scan": "O at 2.06, O at 2.08, O at 2.10, O at 2.15, O at 2.18, O at 2.26, O at 2.27 Å", "the_host_cells_atoms_by_number_of_bonds_in_r2scan": {"Hf": {"5": 1, "6": 13, "7": 21, "8": 1}, "O": {"2": 1, "3": 49, "4": 21, "5": 1}}, "structure_before_relaxing_made_from_the_r2scan_host": {"lattice_angstrom": [[10.938, -0.028, -0.03], [-0.025, 11.198, -0.152], [-0.032, -0.155, 10.97]], "positions_angstrom": {"Hf1": [6.68, 6.66, 3.52], "Hf2": [5.98, 1.16, 1.39], "Hf3": [10.53, 9.28, 6.73], "Hf4": [8.79, 0.35, 9.76], "Hf5": [5.12, 8.15, 1.07], "Hf6": [5.06, 5.29, 9.14], "Hf7": [2.03, 9.23, 1.51], "Hf8": [10.78, 1.2, 7.3], "Hf9": [0.88, 11.02, 4.26], "Hf10": [2.1, 4.07, 8.31], "Hf11": [7.64, 8.37, 9.2], "Hf12": [6.44, 10.15, 6.79], "Hf13": [2.28, 2.23, 1.56], "Hf14": [10.41, 8.07, 0.11], "Hf15": [1.04, 5.84, 5.53], "Hf16": [5.57, 2.1, 8.78], "Hf17": [10.15, 6.3, 8.27], "Hf18": [4.31, 5.18, 5.21], "Hf19": [4.87, 4.41, 1.29], "Hf20": [6.79, 6.37, 6.71], "Hf21": [10.22, 4.42, 2.96], "Hf22": [9.7, 7.99, 3.35], "Hf23": [2.2, 5.89, 10.92], "Hf24": [1.15, -0.02, 10.28], "Hf25": [4.48, 10.11, 9.85], "Hf26": [7.17, 3.62, 3.73], "Hf27": [3.73, 8.35, 4.34], "Hf28": [1.99, 2.65, 5.27], "Hf29": [8.8, 1.16, 4.87], "Hf30": [8.14, 5.59, 0.51], "Hf31": [3.17, 10.43, 6.83], "Hf32": [6.45, 10.24, 3.34], "Hf33": [5.0, 1.33, 5.14], "Hf34": [8.44, 3.49, 8.12], "Hf35": [10.64, 3.07, 10.77], "O36": [4.13, 3.11, 4.81], "O37": [10.12, 0.3, 3.44], "O38": [2.72, 10.81, 8.86], "O39": [5.93, 8.7, 10.24], "O40": [3.45, 8.84, 10.97], "O41": [2.77, 8.72, 6.07], "O42": [6.44, 3.84, 8.11], "O43": [6.55, 6.6, 8.76], "O44": [6.88, 2.2, 5.1], "O45": [9.47, 10.98, 6.2], "O46": [2.85, 4.48, 1.15], "O47": [9.28, 4.02, 1.08], "O48": [10.67, 6.25, 3.95], "O49": [9.57, 6.83, 1.56], "O50": [7.49, 10.39, 8.51], "O51": [5.23, 0.78, 10.31], "O52": [7.72, 0.53, 11.42], "O53": [2.3, 9.81, 3.5], "O54": [0.19, 7.32, 6.65], "O55": [2.79, 6.46, 4.64], "O56": [10.61, 10.83, 8.56], "O57": [3.47, 7.97, 2.3], "O58": [5.57, 10.28, 1.34], "O59": [8.95, 9.64, -0.3], "O60": [5.37, 0.91, 7.2], "O61": [8.14, 7.46, 4.57], "O62": [7.1, 8.33, 7.02], "O63": [10.7, 9.17, 4.68], "O64": [1.09, 4.36, 10.06], "O65": [9.1, 3.02, 3.86], "O66": [0.47, 6.8, 9.77], "O67": [8.19, 9.33, 2.62], "O68": [4.89, 10.07, 5.2], "O69": [5.29, 7.09, 5.11], "O70": [1.27, 7.32, 1.15], "O71": [0.41, 4.92, 7.39], "O72": [1.51, 1.97, 10.61], "O73": [8.54, 5.43, 7.22], "O74": [4.37, 6.29, 0.14], "O75": [7.69, 0.67, 2.88], "O76": [10.01, 2.09, 9.04], "O77": [4.01, 3.38, 8.98], "O78": [9.32, 4.5, 9.63], "O79": [0.77, 4.07, 4.46], "O80": [5.13, 5.16, 3.13], "O81": [9.46, 8.28, 8.15], "O82": [4.26, 2.41, 1.27], "O83": [7.54, 1.86, 9.11], "O84": [6.68, 6.8, 1.4], "O85": [0.9, 9.48, -0.3], "O86": [7.26, 10.9, 5.1], "O87": [6.61, 5.03, 5.09], "O88": [9.15, 2.34, 6.62], "O89": [2.61, 4.49, 6.27], "O90": [5.66, 8.41, 3.12], "O91": [1.95, 1.58, 3.46], "O92": [3.05, 0.81, 5.67], "O93": [2.23, 11.33, 0.97], "O94": [5.2, 0.71, 3.31], "O95": [0.23, 1.56, 5.35], "O96": [3.02, 5.78, 8.99], "O97": [1.09, 10.68, 6.47], "O98": [4.92, 5.58, 7.08], "O99": [10.31, 0.84, 0.31], "O100": [0.56, 3.38, 1.78], "O101": [10.72, 9.29, 1.93], "O102": [6.3, 4.62, -0.23], "O103": [8.11, 5.24, 2.87], "O104": [4.79, 9.66, 7.92], "O105": [6.48, 3.09, 1.97], "O106": [8.74, 6.89, 10.13], "O107": [1.59, 2.31, 7.4], "Ce108": [9.12, 10.87, 1.59]}}, "gap_in_hse06_ev": 5.76, "gap_in_r2scan_ev": 4.62, "levels": [{"charges": "+1/0", "above_valence_edge_in_hse06_ev": 0.42, "below_conduction_edge_in_hse06_ev": 5.33, "above_valence_edge_in_r2scan_ev": -0.17, "notes_on_hse06": ["Here the spin changes on the atoms beside the Ce, and hardly on the Ce itself."]}, {"charges": "0/−1", "above_valence_edge_in_hse06_ev": 3.33, "below_conduction_edge_in_hse06_ev": 2.43, "above_valence_edge_in_r2scan_ev": 2.92}], "vertical_levels": [{"from_charge": "+1", "to_charge": "0", "above_valence_edge_in_hse06_ev": 2.03, "below_conduction_edge_in_hse06_ev": 3.73}, {"from_charge": "0", "to_charge": "−1", "above_valence_edge_in_hse06_ev": 4.45, "below_conduction_edge_in_hse06_ev": 1.31}, {"from_charge": "−1", "to_charge": "0", "above_valence_edge_in_hse06_ev": 2.24, "below_conduction_edge_in_hse06_ev": 3.52}], "states_in_hse06": [{"charge": "+1", "unpaired_electrons": 1, "carriers": "on or beside the defect", "lowest_of_the_charges_tried_at_fermi_levels": "below 0.42 eV", "formation_energy_in_r2scan_ev": 1.08, "correction_included_in_hse06_ev": 0.07, "bonds_of_the_added_Ce": "O at 2.20, O at 2.21, O at 2.24, O at 2.29, O at 2.31, O at 2.33, O at 2.33 Å", "atoms_with_most_spin": [{"atom": "O37", "spin": 0.52, "from_the_added_atom_angstrom": 2.3, "bonds": "Hf at 2.09, Hf at 2.17, Ce at 2.31 Å"}, {"atom": "O95", "spin": 0.39, "from_the_added_atom_angstrom": 4.4, "bonds": "Hf at 2.11, Hf at 2.14, Hf at 2.14, Hf at 2.49 Å"}], "other_minima": [{"uncorrected_energy_over_this_in_hse06_ev": -0.42, "unpaired_electrons": 1, "carriers": "some trapped elsewhere in the film"}, {"uncorrected_energy_over_this_in_hse06_ev": -0.11, "unpaired_electrons": 1, "carriers": "some trapped elsewhere in the film"}], "unpaired_electrons_tried_in_either_method": [1], "starts": {"HSE06": 4, "r²SCAN": 9}, "largest_force_ev_per_angstrom": 0.016, "relaxed_positions_of_atoms_that_moved_over_0.15_angstrom": {"Hf9": [1.11, 10.93, 4.42], "O37": [10.29, 0.41, 3.7], "O60": [5.2, 0.84, 7.22], "O67": [8.24, 9.36, 2.78], "O83": [7.51, 1.79, 8.94], "O92": [2.97, 0.72, 5.58], "O99": [10.32, 0.97, 0.2]}}, {"charge": "0", "unpaired_electrons": 0, "lowest_of_the_charges_tried_at_fermi_levels": "above 0.42 eV and below 3.33 eV", "formation_energy_in_r2scan_ev": 0.91, "bonds_of_the_added_Ce": "O at 2.15, O at 2.20, O at 2.25, O at 2.29, O at 2.31, O at 2.33, O at 2.36 Å", "unpaired_electrons_tried_in_either_method": [0], "starts": {"HSE06": 1, "r²SCAN": 7}, "largest_force_ev_per_angstrom": 0.044, "relaxed_positions_of_atoms_that_moved_over_0.15_angstrom": {"O37": [10.15, 0.28, 3.59], "O52": [7.7, 0.66, 11.35], "O61": [8.11, 7.34, 4.67], "O67": [8.17, 9.27, 2.78], "O83": [7.52, 1.8, 8.94], "O99": [10.31, 0.97, 0.2], "O101": [10.76, 9.17, 2.03]}}, {"charge": "−1", "unpaired_electrons": 1, "carriers": "on or beside the defect", "lowest_of_the_charges_tried_at_fermi_levels": "above 3.33 eV", "formation_energy_in_r2scan_ev": 3.83, "correction_included_in_hse06_ev": 0.06, "bonds_of_the_added_Ce": "O at 2.22, O at 2.31, O at 2.35, O at 2.42, O at 2.42, O at 2.44, O at 2.44 Å", "atoms_with_most_spin": [{"atom": "Ce108", "spin": 0.98}], "unpaired_electrons_tried_in_either_method": [1], "starts": {"HSE06": 1, "r²SCAN": 7}, "largest_force_ev_per_angstrom": 0.042, "relaxed_positions_of_atoms_that_moved_over_0.15_angstrom": {"O37": [10.15, 0.24, 3.7], "O52": [7.67, 0.75, 11.3], "O60": [5.2, 0.88, 7.2], "O61": [8.09, 7.26, 4.76], "O67": [8.14, 9.18, 2.88], "O83": [7.52, 1.75, 8.83], "O85": [0.78, 9.55, -0.18], "O99": [10.34, 1.04, 0.12], "O101": [10.81, 9.07, 2.09]}}]}